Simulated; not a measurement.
{"formula": "C22H28Br2N4O2PdS2", "space_group": "P-1", "property": "refractive index and optical absorption", "method": {"name": "r²SCAN+rVV10 by independent particles, moved to HSE06's gap, without excitons, local fields, phonons or spin–orbit coupling", "program": "dft", "known_error": "In our tests on three crystals of molecules or rare-gas atoms the refractive index was 6 to 9% too high, partly because their relaxed cells are denser than the measured ones."}, "notes": ["If this gap lies between the filled and the empty d levels of Pd, excitations within that shell can absorb light far below it.", "The onsets rest on HSE06's gap, which is too narrow in such crystals, and leave out excitons, which lower a real edge and so take back much of that error, or reverse it. In our two tests, that gap lay 0.3 and 0.4 eV above the measured edge of absorption.", "Coordinates of k are in the reciprocal axes of the conventional cell.", "The remaining notes are on the crystal's structure and ground state.", "In a crystal of molecules, the gap in r²SCAN+rVV10 was typically 35 to 45% narrower than by G₀W₀ in our tests."], "caution": "Some of these results are doubtful; see the notes after them.", "structure": {"cell": {"a": 8.309, "b": 8.757, "c": 9.754, "alpha": 104.85, "beta": 111.67, "gamma": 97.53}, "sites": [["N", "2i", 0.0813, 0.2746, 0.6711], ["N", "2i", 0.1278, 0.9586, 0.3781], ["H", "2i", 0.0035, 0.2611, 0.557], ["H", "2i", 0.1517, 0.0512, 0.337], ["H", "2i", 0.1396, 0.5713, 0.6346], ["H", "2i", 0.1562, 0.5569, 0.14], ["H", "2i", 0.2131, 0.4832, 0.868], ["H", "2i", 0.2638, 0.4465, 0.5673], ["H", "2i", 0.2477, 0.759, 0.0272], ["H", "2i", 0.3543, 0.3718, 0.8139], ["H", "2i", 0.3423, 0.577, 0.4108], ["H", "2i", 0.3805, 0.208, 0.4304], ["H", "2i", 0.4177, 0.7386, 0.8719], ["H", "2i", 0.4422, 0.7374, 0.7004], ["H", "2i", 0.4658, 0.0276, 0.8157], ["H", "2i", 0.4564, 0.3862, 0.1928], ["Pd", "1a", 0, 0, 0], ["C", "2i", 0.0247, 0.1619, 0.7225], ["C", "2i", 0.2338, 0.4148, 0.7675], ["C", "2i", 0.2376, 0.9693, 0.5289], ["C", "2i", 0.2568, 0.522, 0.6726], ["C", "2i", 0.2786, 0.6532, 0.2087], ["C", "2i", 0.3312, 0.7653, 0.145], ["C", "2i", 0.3838, 0.6641, 0.3613], ["C", "2i", 0.4034, 0.1032, 0.6139], ["C", "2i", 0.425, 0.6605, 0.7682], ["C", "2i", 0.4585, 0.2141, 0.5495], ["C", "2i", 0.4898, 0.8857, 0.2326], ["O", "2i", 0.1999, 0.8717, 0.5897], ["S", "2i", 0.1414, 0.1733, 0.9112], ["Br", "2i", 0.063, 0.2472, 0.2206]], "relaxed_in": "r²SCAN+rVV10", "starting_structure": "a measured one from the Crystallography Open Database"}, "values": {"refractive_index_at_long_wavelengths": 1.85, "electronic_permittivity": 3.43, "refractive_index_at_589_nm": 1.92, "refractive_index_at_589_nm_by_polarisation": {"at 32° from a": 1.67, "at 61° from b": 2.01, "at 24° from c": 2.06}, "birefringence_at_long_wavelengths": 0.332, "birefringence_at_589_nm": 0.388, "abbe_number": 16, "onset_of_direct_absorption_at_1_per_μm_eV": 3.6, "onset_above_band_gap_eV": 0.42, "onset_of_direct_absorption_at_10_per_μm_eV": 3.7, "direct_absorption_at_589_nm_per_μm": 0, "efficiency_of_an_ideal_solar_cell_0.5_μm_thick_by_direct_absorption_percent": 1.1}, "ground_state": {"method": "r²SCAN+rVV10", "program": "dft", "energy_above_hull_meV_per_atom": 165, "magnetic_order": "none"}, "notes_on_the_results": {"notes": ["Every transition is moved up by 0.97 eV, which makes the least direct gap 3.19 eV, as in HSE06. That is also its band gap, to within 0.02 eV.", "The transition across r²SCAN+rVV10's least direct gap, at the zone-boundary point k = (0, 0.5, −0.5), is forbidden or nearly so: its Kane energy 2|p|²/m is under 0.01 eV. The first transition at that point whose mean Kane energy is 1 eV or more lies 0.79 eV higher.", "Direct absorption that is under 1 per μm, but can still matter in a thick piece, begins at the least direct gap of 3.19 eV.", "Some polarisation reaches 1 per μm at 3.25 eV, but from 3.27 to 3.58 eV none does, and only at 3.77 eV do they all. The first polarisation lies at 12° from c and the last along a, 80° apart. In between, the strongest absorption falls back to 0.00 per μm, at 3.50 eV.", "Up to 10 eV, the mean ε₂, smoothed by 0.1 eV, has peaks of 2.1 at 4.0 eV, 5.7 at 5.2 eV, 3.2 at 6.6 eV and 1.6 at 8.4 eV.", "Sunlight (AM1.5G) offers 1.1 mA/cm² above the band gap of 3.17 eV, of which a film 500 nm thick on a mirror, with no reflection at its front, absorbs 0.4. With only the radiative loss of a perfect absorber with that gap, a film's efficiency would be 1.1%.", "A weaker band lies below the main absorption, and the onset at 1 per μm may be either's.", "The remaining notes are on the crystal's structure and ground state.", "Its volume ends 7% smaller than in the measured structure from which it began. The calculation leaves out thermal and zero-point expansion."]}, "run_times": {"this_property": ["HSE06 single point with band energies (61 atoms, 18 k-points, bands at 7 k-points): 47 s on 32 vCPUs (Intel Xeon).", "r²SCAN+rVV10 single point with independent-particle optics (61 atoms, 36 k-points, 250 bands, k·p interpolation between the k-points): 41 s on 16 vCPUs (AMD EPYC).", "r²SCAN+rVV10 single point with independent-particle optics (61 atoms, 36 k-points, 1 k-point for the optics, 84 empty bands): 26 s on 16 vCPUs (AMD EPYC).", "Together these used 43 vCPU-minutes."]}}